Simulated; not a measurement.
{"formula": "C8H4N16O2", "space_group": "P2_1/c", "property": "band gap", "method": {"name": "HSE06, without phonons or spin–orbit coupling, but for the values that name the coupling", "program": "dft", "known_error": ""}, "notes": ["Coordinates of k are in the reciprocal axes of the conventional cell."], "caution": "The crystal's structure or ground state is in some doubt; see the notes after the results.", "values": {"band_gap_eV": 2.8, "gap_type": "direct", "valence_top_at": "zone-boundary point k = (0.5, 0, 0)", "conduction_bottom_at": "zone-boundary point k = (0.5, 0, 0)", "least_direct_gap_eV": 2.8, "band_gap_with_spin_orbit_eV": 2.8}, "structure": {"cell": {"a": 8.643, "b": 6.685, "c": 11.298, "beta": 91.01}, "sites": [["C", "4e", 0.0094, 0.2209, 0.406], ["C", "4e", 0.1793, 0.7134, 0.2692], ["C", "4e", 0.4331, 0.6865, 0.3649], ["C", "4e", 0.4447, 0.2196, 0.5667], ["H", "4e", 0.0857, 0.2344, 0.4826], ["H", "4e", 0.2407, 0.6716, 0.9293], ["O", "4e", 0.3546, 0.0274, 0.1544], ["N", "4e", 0.0639, 0.2267, 0.8006], ["N", "4e", 0.0326, 0.7294, 0.7902], ["N", "4e", 0.1307, 0.643, 0.0777], ["N", "4e", 0.228, 0.6333, 0.1675], ["N", "4e", 0.2816, 0.7549, 0.8599], ["N", "4e", 0.3176, 0.1767, 0.0799], ["N", "4e", 0.4368, 0.0474, 0.5], ["N", "4e", 0.4901, 0.5306, 0.3108]], "relaxed_in": "r²SCAN+rVV10", "starting_structure": "a measured one from the Crystallography Open Database"}, "ground_state": {"method": "r²SCAN+rVV10", "program": "dft", "energy_above_hull_meV_per_atom": 601, "band_gap_eV": 1.57, "magnetic_order": "none"}, "notes_on_the_results": {"notes": ["Spin–orbit coupling doesn't change the gap in r²SCAN on this structure, and so is taken not to change HSE06's.", "The remaining notes are on the crystal's structure and ground state.", "The crystal's relaxation moved far from the starting structure.", "Its volume ends 8% smaller than in the measured structure from which it began. The calculation leaves out thermal and zero-point expansion."]}, "run_times": {"this_property": ["HSE06 single point with band energies (60 atoms, 18 k-points, bands at 6 k-points): 48 s on 32 vCPUs (Intel Xeon).", "r²SCAN single point, 2 runs (60 atoms): 13 s (18 k-points) and 28 s (72 k-points) on 16 vCPUs (Intel Xeon).", "r²SCAN single point with band energies, 2 runs (60 atoms, 18 k-points): 30 s (bands at 5 k-points) and 35 s (bands at 47 k-points) on 16 vCPUs (Intel Xeon).", "r²SCAN+SOC single point with band energies (60 atoms, 18 k-points, with a search for the band edges over many further k-points): 55 s on 16 vCPUs (Intel Xeon).", "Together these used 69 vCPU-minutes.", "Of these, the runs added for a study of the band edges with spin–orbit coupling (methods run: r²SCAN, r²SCAN+SOC) used 43 vCPU-minutes.", "A calculation may also rest on runs that weren't added for it."]}}